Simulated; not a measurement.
{"formula": "Ca3GaN3", "space_group": "P6_3/m", "property": "lattice thermal conductivity", "of": {"temperature_K": 600}, "method": {"name": "the phonons' Boltzmann equation with three-phonon, four-phonon and isotope scattering, and wave-like tunnelling between branches, on forces from r²SCAN", "program": "The DFT code, phono3py 4.13 and FourPhonon 1.3, with our own scripts for the force constants", "known_error": "In our test of r²SCAN near 300 K on 44 crystals that are bonded in three dimensions, it lay typically 13% above single crystals' measured values and 50% above polycrystals', and one in ten was off by a factor of 2."}, "notes": ["The crystal is taken as perfectly ordered, and any mixing of its elements on one kind of site, as in a solid solution, would usually lower the conductivity, and greatly if their masses differ widely.", "The conductivity is a mean over directions, for the perfect lattice as it is at 0 K, whether or not that survives to this temperature.", "The force constants were fitted to the forces in 86 randomly displaced supercells, with Born charges found by perturbation theory with r²SCAN.", "The strongest bonds set the cubic forces' share, which says little of a loosely held atom.", "The carriers' medians are weighted by the heat that each mode carries, and that of the free path needn't be the product of the other two. These medians follow whichever modes still carry the heat, so more scattering can raise them.", "Branches are counted from the lowest at each wavevector.", "The phonons' mesh has 539 wavevectors, and a listed mode's share of the heat is that of all its equivalent wavevectors together. The modes nearest Γ also stand for the longer waves that the mesh misses, so their shares, and those of the lowest frequencies, depend on the mesh.", "Tunnelling between branches is in the conductivity, and is left out of the shares of the heat and of the medians.", "Wavevectors q are in the reciprocal axes of the conventional cell.", "The remaining notes are on the crystal's structure and ground state.", "The gap in r²SCAN is typically 20 to 30% too narrow, by our tests."], "caution": "The crystal's structure or ground state is in some doubt; see the notes after the results.", "structure": {"cell": {"a": 7.157, "c": 5.05}, "sites": [["Ca", "6h", 0.3515, 0.069, 0.25], ["Ga", "2c", "1/3", "2/3", 0.25], ["N", "6h", 0.0832, 0.6934, 0.25]], "relaxed_in": "r²SCAN", "starting_structure": "a calculated one from the Materials Project"}, "values": {"conductivity_W_per_m_K": 3.7, "conductivity_by_axis_W_per_m_K": {"a": 3.5, "b": 3.5, "c": 4.3}, "isotopically_pure_conductivity_W_per_m_K": 3.8, "conductivity_in_100_nm_grains_W_per_m_K": 2.7, "conductivity_by_axis_within_one_100_nm_grain_W_per_m_K": {"a": 2.6, "b": 2.6, "c": 2.9}, "frequency_below_which_heat_is_carried_in_100_nm_grains_cm-1": {"50%": 88, "90%": 232}, "percent_of_heat_by_the_lowest_three_branches_in_100_nm_grains": 76, "lattice_thermal_diffusivity_mm2_per_s": 1.5, "isochoric_heat_capacity_MJ_per_m3_K": 2.45, "heat_carriers": {"median_free_path_nm": 23, "median_speed_km_per_s": 3.9, "median_lifetime_ps": 6.0, "percent_of_heat_capacity_that_carries_half_the_heat": 0.61}, "frequency_below_which_heat_is_carried_cm-1": {"50%": 66, "90%": 188}, "percent_of_heat_by_frequency_cm-1": {"0 to 50": 29, "50 to 100": 42, "100 to 150": 16, "150 to 200": 4, "200 to 250": 3, "250 to 300": 2, "over 300": 4}, "percent_of_heat_by_branch": {"1": 31, "2": 31, "3": 21, "4": 2, "5": 1, "6": 1, "7 to 42": 13}, "modes_that_carry_the_most_heat": [{"branch": 1, "at": "q = (1/7, 0, 0)", "equivalent_wavevectors": 6, "frequency_cm-1": 31, "speed_km_per_s": 4.0, "lifetime_ps": 48, "percent_of_heat": 9.3}, {"branch": 3, "at": "q = (1/7, 0, 1/11)", "equivalent_wavevectors": 12, "frequency_cm-1": 66, "speed_km_per_s": 6.5, "lifetime_ps": 8.1, "percent_of_heat": 6.6}, {"branch": 2, "at": "q = (0, 0, 1/11)", "equivalent_wavevectors": 2, "frequency_cm-1": 24, "speed_km_per_s": 4.0, "lifetime_ps": 96, "percent_of_heat": 4.7}, {"branch": 1, "at": "q = (0, 0, 1/11)", "equivalent_wavevectors": 2, "frequency_cm-1": 24, "speed_km_per_s": 4.0, "lifetime_ps": 96, "percent_of_heat": 4.7}, {"branch": 2, "at": "q = (1/7, 0, 1/11)", "equivalent_wavevectors": 12, "frequency_cm-1": 39, "speed_km_per_s": 3.9, "lifetime_ps": 11, "percent_of_heat": 3.3}, {"branch": 3, "at": "q = (1/7, 0, 0)", "equivalent_wavevectors": 6, "frequency_cm-1": 53, "speed_km_per_s": 6.7, "lifetime_ps": 6.1, "percent_of_heat": 3.2}, {"branch": 1, "at": "q = (1/7, 1/7, 0)", "equivalent_wavevectors": 6, "frequency_cm-1": 53, "speed_km_per_s": 4.0, "lifetime_ps": 19, "percent_of_heat": 2.5}, {"branch": 2, "at": "q = (1/7, 0, 0)", "equivalent_wavevectors": 6, "frequency_cm-1": 32, "speed_km_per_s": 4.0, "lifetime_ps": 13, "percent_of_heat": 2.4}], "heat_capacity_weighted_anharmonic_linewidth_percent_of_frequency": 3.5, "cubic_forces_at_classical_thermal_displacements_percent_of_harmonic": 24, "four_phonon_percent_of_heat_carrying_phonons_scattering": 7, "tunnelling_percent_of_conductivity": 10}, "ground_state": {"method": "r²SCAN", "program": "dft", "energy_above_hull_meV_per_atom": 0, "magnetic_order": "none"}, "notes_on_the_results": {"notes": ["The conductivity would be 7% higher without four-phonon scattering, and unchanged in the relaxation-time approximation.", "Our own correction for the longest sound waves, which phono3py's mesh samples poorly, gives 14% of the conductivity.", "The grains' walls are taken to scatter every phonon. The conductivity in grains includes 0.37 W/(m K) of tunnelling, which was calculated again with the walls' scattering added to the modes' widths. The values by axis within one grain include tunnelling.", "Tunnelling isn't calculated again for the mean values without four-phonon scattering and with one isotope of each element, but is held at 0.37 W/(m K).", "By the fitted force constants, the lowest optical mode at Γ is 136 cm⁻¹, moving the atoms mostly perpendicular to c, with 47% of its kinetic energy on Ga and 43% on Ca; and the lowest mode of the waves that double the cell, at M, is 83 cm⁻¹, moving the atoms mostly perpendicular to c, with 55% of its kinetic energy on Ca, 29% on Ga and 16% on N. A mode can be low because its atoms are heavy, so these shares needn't show which atom is held most loosely.", "A separate calculation of its harmonic spectrum, by frozen waves, found no imaginary mode at its own wavevectors.", "The remaining notes are on the crystal's structure and ground state.", "Learned potentials relaxed some other structures of this formula and put them higher, and DFT didn't calculate them, so one may still be lower."]}, "run_times": {"this_property": ["Drawing of randomly displaced supercells: 1 s on 4 vCPUs (Intel Xeon).", "r²SCAN single point, 47 runs: from 15 s (56 atoms, 6 k-points) to 3.6 min (70 atoms, 2×2×2 k-mesh) on 4 vCPUs, summing to 37 min.", "r²SCAN single point, 38 runs: from 11 s (56 atoms, 2×2×2 k-mesh) to 25 s (70 atoms, 12 k-points) on 16 vCPUs, summing to 10 min.", "r²SCAN single point, 5 runs (70 atoms, 12 k-points): 3 to 4 s each on one H100 GPU, summing to 16 s.", "r²SCAN DFPT permittivity and Born charges with their ground state (14 atoms, 96 k-points, further k-points of its own for the field's response): 2.1 min on 4 vCPUs (Intel Xeon Platinum 8488C).", "phono3py and FourPhonon, phonon Boltzmann transport with three-phonon scattering and randomly sampled four-phonon processes, after a fit of force constants to given forces (14 atoms, 539 three-phonon q-points): 2.3 min on 16 vCPUs (Intel Xeon).", "Together these used 5.9 vCPU-hours and 16 s of an H100."]}}